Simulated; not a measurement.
{"formula": "ThRuH3", "space_group": "Cmcm", "property": "electric field gradients and quadrupole couplings", "method": {"name": "r²SCAN", "program": "dft", "known_error": "In our tests on 74 crystals, 83 quadrupole couplings of various elements lay typically 10% from the measured ones, and within 25% four times in five, though small ones can be far off."}, "notes": ["The gradients are for atoms at rest. Vzz is the tensor's principal value of largest size. A coupling is the size of eQVzz/h, for the isotope's tabulated quadrupole moment Q (Stone, IAEA, INDC(NDS)-0833, 2021). A site's number counts its element's sites in the structure's order.", "Spin–orbit coupling is left out, which can move the gradients at and beside Th. In our tests it moved some heavy elements' by next to nothing, and Bi's in Bi₂Se₃ by over half.", "We haven't compared a gradient at Th with measurement, so the known error doesn't cover it.", "Our tests had no ²H."], "caution": "Some of these results are doubtful; see the notes after them.", "structure": {"cell": {"a": 3.971, "b": 11.641, "c": 4.814}, "sites": [["Th", "4c", 0, 0.1254, 0.25], ["Ru", "4c", 0, 0.4153, 0.25], ["H", "4c", 0, 0.9144, 0.25], ["H", "8f", 0, 0.3116, 0.5017]], "relaxed_in": "r²SCAN", "starting_structure": "a calculated one from the Alexandria database"}, "values": {"sites": {"Th": {"Vzz_1e21_V_per_m2": -9.79, "asymmetry": 0.54, "isotope": "229Th", "quadrupole_coupling_size_MHz": 736, "highest_NQR_line_MHz": 210}, "Ru": {"Vzz_1e21_V_per_m2": 6.0, "asymmetry": 0.25, "isotope": "101Ru", "quadrupole_coupling_size_MHz": 66.7, "highest_NQR_line_MHz": 19.8}, "H1": {"Vzz_1e21_V_per_m2": 0.24, "asymmetry": 0.09, "Vzz_axis": "along c", "isotope": "2H", "quadrupole_coupling_size_MHz": 0.017, "highest_NQR_line_MHz": 0.013}, "H2": {"Vzz_1e21_V_per_m2": 0.68, "asymmetry": 0.0, "Vzz_axis": "towards a neighbouring Ru", "isotope": "2H", "quadrupole_coupling_size_MHz": 0.047, "highest_NQR_line_MHz": 0.035}}}, "ground_state": {"method": "r²SCAN", "program": "dft", "energy_above_hull_meV_per_atom": 0, "magnetic_order": "none"}, "notes_on_the_results": {"notes": ["At Th and Ru, a coarser mesh of k-points may change the gradient by up to a quarter, or by 0.04 × 10²¹ V/m² where it is small."]}, "run_times": {"this_property": ["r²SCAN single point with electric field gradients, 2 runs (10 atoms): 11 s (1,728 k-points) and 21 s (3,600 k-points) on 16 vCPUs."]}}